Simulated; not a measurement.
{"material": "amorphous SiO₂/largely crystalline HfO₂ with an oxide layer of 50% Dy and 50% Nd", "family": "dipole layers between amorphous silica and largely crystalline hafnia", "design": {"dopant": "Dy", "codopant": "Nd", "share": 50}, "added_cations_1e14_per_cm2": {"Dy": 3.63, "Nd": 3.63}, "method": "Learned potentials made this structure. NEP89 quenched the two films, and PET-MAD relaxed them, and then, with every mass set to 25 u, melted the middle of the stack at 5000 K, held it at 3200 K for 4.5 ps, cooled it to 1400 K in 9 ps and then to 100 K, and relaxed it. r²SCAN in our DFT code at 500 eV (PAW, Γ point, dipole correction) then relaxed it for up to 12 steps, towards 0.12 eV/Å. Atoms tagged 0 stayed where the potentials put them, and those tagged 2 moved as one body. The undoped stacks' and crystalline oxides' values were calculated beforehand in our DFT code, with the same PAW files. A threshold shift is the vacuum step of a blank, which is the same stack with a layer of HfO₂, less this stack's. The learned potential is poor for open 4f shells, so it melted Y in place of Dy, and only the DFT relaxation tells the two apart. There Dy is trivalent, with its 4f electrons held in the core, so their levels are left out of the gap. The learned potential is poor for open 4f shells, so it melted La in place of Nd, and only the DFT relaxation tells the two apart. There Nd is trivalent, with its 4f electrons held in the core, so their levels are left out of the gap.", "check_against_measurements": "This method missed its check: for six elements, differences between mean shifts were 0.32 V off, where 0.25 was allowed and predicting no change gives 0.44. That supports a large change's direction, and not its size. The other quantities are unchecked. Measured with Dy alone, in other stacks: about −0.25 V from a 1 nm cap, of which an unknown share reached the interface (Van Elshocht et al., Journal of Vacuum Science and Technology B 27, 209, 2009). No measured shift was compared for Nd.", "limits": "There is no silicon channel, gate metal or fixed charge, and the layer was put at the interface by hand. The potentials have no explicit long-range electrostatics. PET-MAD's energies favour large dipoles more than r²SCAN's do, so it probably exaggerates differences between layers. The slab's free faces can set its gap. The melt's height is fixed by an assumed volume for each oxide, which the added thickness mostly repeats.", "note": "This is one small glass. Its step scatters from glass to glass by 0.6 to 1.2 V, depending on the layer, so only the mean of many is a prediction. A state's shares are as our DFT code divides it among the atoms, and another division would give other shares.", "caution": "Some of these results are doubtful; see the notes after them.", "zero_of_the_shifts": "The blank only adds HfO₂ to HfO₂, which should shift nothing, yet its vacuum step lies 0.26 ± 0.05 V from that of the stack with no layer, for an unknown cause. So the zero of these shifts is unsure by about that much, and those from the blank were mostly more negative than the measured ones.", "threshold_shift_of_all_cells_V": {"mean": -0.592, "standard_error": 0.069, "cells": 128, "mean_from_the_stack_with_no_layer": -0.327}, "r2SCAN": {"vacuum_step_hafnia_less_silica_eV": 0.235, "slab_gap_eV": 3.508, "highest_filled_state_shares": {"O": 0.95, "Si": 0.0, "Hf": 0.05, "Dy": 0.0, "Nd": 0.0}, "lowest_empty_state_shares": {"O": 0.66, "Si": 0.3, "Hf": 0.0, "Dy": 0.01, "Nd": 0.03}, "threshold_shift_V": -0.983, "largest_force_left_eV_per_angstrom": 1.823, "dopants": {"Dy": {"effective_coordination_number": 5.29, "oxygen_bond_angstrom": 2.245, "share_of_its_oxygens_on_Si": 0.18, "share_of_its_oxygens_on_Hf": 0.71}, "Nd": {"effective_coordination_number": 4.05, "oxygen_bond_angstrom": 2.303, "share_of_its_oxygens_on_Si": 0.27, "share_of_its_oxygens_on_Hf": 0.6}}, "Si_O_Si_bridges": 44, "oxygens_on_one_Si": 8, "O_O_bonds": 0}, "structure_from_the_learned_potentials": {"cell_angstrom": [10.5, 10.5, 29.0], "elements": "O Si Si O Si Si O O O O O O O O Si Si O Si O O Si O Si O O O O O O O O O Si Si Si Si O Si O O O O O O O O O Si Si Si O O Si O Si Si Si O O Si O Si O O O O O O O O Si O O O O Hf O Hf Hf O O Hf O O Hf O O O O O O O O O Hf O O O O Hf Hf O Hf Hf Hf O O Hf O Hf O O Hf Hf Hf O Hf O Hf Hf O Hf O O O O O O O O O O O O Hf O O Hf O O Hf Hf O O O O Dy Nd Nd O O Dy Dy O Dy O O Nd O O O Nd O O", "tags": "00111101010010011110101010000111100000111001111110000100010111100000100121211221211121122222111212121221122221222221121211111112212111122221121211111111111111111111", "positions_angstrom": [[3.792, 8.636, 7.507], [7.759, 6.128, 5.774], [9.957, 1.357, 9.388], [5.805, 8.743, 12.338], [0.074, 8.783, 8.833], [2.132, 9.565, 10.894], [2.529, 9.743, 5.578], [4.317, 5.053, 9.68], [0.84, 8.974, 7.381], [9.656, 7.414, 8.838], [9.82, 1.981, 7.909], [0.315, 0.647, 5.889], [1.222, 8.555, 9.973], [5.934, 2.507, 5.483], [5.158, 8.145, 8.248], [6.236, 2.657, 15.101], [6.909, 2.754, 13.565], [3.103, 1.291, 8.956], [1.795, 2.259, 12.383], [5.305, 6.587, 7.866], [1.036, 0.932, 12.986], [7.894, 6.068, 7.385], [4.197, 5.012, 11.277], [7.062, 10.428, 5.437], [6.463, 0.582, 10.239], [6.581, 5.103, 5.325], [7.075, 1.338, 7.635], [5.059, 8.904, 5.2], [7.426, 7.683, 5.364], [5.055, 8.301, 9.839], [3.194, 8.71, 11.745], [8.85, 2.275, 10.243], [9.201, 3.802, 10.699], [0.003, 4.905, 5.912], [1.467, 10.311, 6.662], [2.9, 5.617, 5.707], [6.392, 8.9, 7.505], [5.436, 4.038, 5.791], [2.747, 4.37, 11.59], [4.394, 6.526, 11.792], [7.001, 5.316, 14.075], [0.161, 3.307, 5.759], [8.515, 2.015, 5.586], [5.539, 4.267, 11.902], [2.018, 0.596, 14.217], [0.813, 1.737, 10.127], [2.91, 2.711, 9.729], [6.84, 4.276, 12.862], [6.072, 1.036, 8.834], [7.073, 1.446, 6.017], [10.377, 5.223, 7.511], [4.625, 1.343, 8.215], [3.629, 8.592, 5.871], [8.769, 4.963, 9.634], [6.535, 8.962, 5.866], [9.963, 1.967, 6.289], [4.356, 5.309, 8.13], [8.324, 4.2, 12.055], [9.2, 5.596, 5.191], [1.738, 3.047, 10.938], [3.045, 0.076, 10.024], [4.674, 8.09, 11.437], [9.784, 10.201, 9.256], [1.372, 5.433, 5.239], [4.016, 4.548, 5.12], [2.956, 5.472, 7.332], [5.168, 4.098, 7.406], [2.117, 0.875, 7.736], [9.963, 1.265, 13.271], [3.246, 7.139, 5.299], [9.157, 5.873, 8.364], [0.876, 7.806, 14.207], [4.248, 7.397, 23.881], [0.697, 9.019, 20.285], [0.75, 10.211, 23.836], [5.907, 0.152, 19.748], [9.45, 9.127, 18.235], [0.75, 3.592, 22.346], [4.25, 8.843, 22.359], [2.457, 0.916, 16.904], [6.002, 5.006, 21.864], [4.464, 7.796, 18.297], [7.785, 9.201, 20.238], [5.322, 1.323, 15.136], [4.249, 3.591, 22.348], [3.951, 6.02, 19.13], [0.358, 2.665, 15.837], [6.002, 10.256, 21.874], [0.749, 4.957, 23.821], [7.747, 10.211, 23.835], [7.752, 4.958, 23.821], [2.5, 5.005, 21.865], [7.718, 3.973, 20.089], [6.2, 9.243, 18.191], [2.552, 10.227, 19.73], [7.747, 2.153, 23.877], [7.785, 7.013, 16.687], [7.747, 7.398, 23.879], [0.916, 5.769, 18.882], [5.999, 6.253, 23.451], [7.806, 7.886, 18.594], [4.248, 2.151, 23.879], [0.75, 8.845, 22.361], [9.671, 4.832, 19.744], [0.543, 7.719, 18.668], [2.5, 2.477, 22.063], [9.5, 7.73, 22.069], [7.75, 8.844, 22.36], [9.498, 10.257, 21.879], [5.748, 5.037, 19.729], [5.999, 7.73, 22.068], [2.499, 10.258, 21.876], [9.499, 6.252, 23.451], [9.498, 1.01, 23.46], [2.499, 6.253, 23.451], [9.152, 1.321, 18.019], [6.368, 5.549, 16.159], [0.75, 2.153, 23.875], [9.378, 0.073, 19.738], [5.999, 1.006, 23.458], [4.334, 8.969, 20.138], [0.471, 1.114, 17.107], [4.918, 6.649, 16.629], [4.08, 0.951, 19.653], [2.314, 4.037, 17.125], [5.22, 3.864, 15.408], [4.422, 3.665, 20.243], [9.498, 2.478, 22.065], [4.254, 10.209, 23.833], [6.181, 1.293, 17.857], [4.25, 4.957, 23.821], [9.22, 6.784, 19.442], [0.344, 7.258, 16.744], [4.385, 9.197, 16.45], [5.964, 10.336, 16.41], [9.5, 5.005, 21.863], [5.998, 2.478, 22.064], [7.748, 3.592, 22.346], [2.5, 7.731, 22.069], [6.225, 6.94, 19.292], [7.679, 2.67, 18.285], [2.499, 1.008, 23.458], [7.646, 1.28, 19.96], [0.75, 7.397, 23.88], [0.114, 10.07, 15.998], [10.179, 5.019, 14.489], [2.551, 4.308, 19.324], [10.464, 6.588, 12.81], [2.242, 9.144, 15.518], [6.401, 4.409, 17.877], [7.607, 2.757, 15.986], [0.42, 4.983, 16.63], [9.303, 3.036, 14.389], [0.295, 4.033, 11.013], [9.303, 8.402, 15.492], [1.064, 10.191, 11.921], [8.832, 8.18, 13.296], [2.986, 2.55, 15.476], [2.447, 8.597, 18.312], [9.289, 4.088, 17.915], [0.86, 0.768, 19.17], [7.604, 9.927, 12.78], [0.647, 3.606, 20.267], [7.458, 9.813, 15.213]]}, "structure_after_r2SCAN": {"cell_angstrom": [10.5, 10.5, 29.0], "elements": "O Si Si O Si Si O O O O O O O O Si Si O Si O O Si O Si O O O O O O O O O Si Si Si Si O Si O O O O O O O O O Si Si Si O O Si O Si Si Si O O Si O Si O O O O O O O O Si O O O O Hf O Hf Hf O O Hf O O Hf O O O O O O O O O Hf O O O O Hf Hf O Hf Hf Hf O O Hf O Hf O O Hf Hf Hf O Hf O Hf Hf O Hf O O O O O O O O O O O O Hf O O Hf O O Hf Hf O O O O Dy Nd Nd O O Dy Dy O Dy O O Nd O O O Nd O O", "tags": "00111101010010011110101010000111100000111001111110000100010111100000100121211221211121122222111212121221122221222221121211111112212111122221121211111111111111111111", "positions_angstrom": [[3.792, 8.636, 7.507], [7.759, 6.128, 5.774], [9.949, 1.288, 9.361], [5.918, 8.54, 12.274], [0.11, 8.738, 8.837], [2.205, 9.447, 10.876], [2.529, 9.743, 5.578], [4.156, 5.052, 9.647], [0.84, 8.974, 7.381], [9.661, 7.39, 8.856], [9.82, 1.981, 7.909], [0.315, 0.647, 5.889], [1.284, 8.467, 9.928], [5.934, 2.507, 5.483], [5.158, 8.145, 8.248], [6.058, 2.279, 14.697], [6.803, 2.482, 13.218], [3.109, 1.235, 8.971], [1.734, 2.148, 12.404], [5.305, 6.587, 7.866], [1.018, 0.777, 12.976], [7.894, 6.068, 7.385], [4.084, 4.922, 11.239], [7.062, 10.428, 5.437], [6.492, 0.435, 10.178], [6.581, 5.103, 5.325], [7.075, 1.338, 7.635], [5.059, 8.904, 5.2], [7.426, 7.683, 5.364], [5.054, 8.219, 9.832], [3.278, 8.632, 11.732], [8.799, 2.176, 10.169], [9.139, 3.699, 10.609], [0.003, 4.905, 5.912], [1.467, 10.311, 6.662], [2.9, 5.617, 5.707], [6.392, 8.9, 7.505], [5.436, 4.038, 5.791], [2.607, 4.335, 11.564], [4.399, 6.397, 11.797], [6.773, 5.047, 13.855], [0.161, 3.307, 5.759], [8.515, 2.015, 5.586], [5.403, 4.044, 11.678], [1.926, 0.384, 14.262], [0.789, 1.659, 10.118], [2.901, 2.618, 9.79], [6.706, 4.035, 12.626], [6.068, 0.971, 8.815], [7.073, 1.446, 6.017], [10.377, 5.223, 7.511], [4.625, 1.343, 8.215], [3.629, 8.592, 5.871], [8.765, 4.906, 9.579], [6.535, 8.962, 5.866], [9.963, 1.967, 6.289], [4.356, 5.309, 8.13], [8.206, 4.075, 11.896], [9.2, 5.596, 5.191], [1.69, 2.938, 10.963], [3.079, -0.025, 9.976], [4.723, 7.955, 11.436], [9.79, 10.137, 9.239], [1.372, 5.433, 5.239], [4.016, 4.548, 5.12], [2.956, 5.472, 7.332], [5.168, 4.098, 7.406], [2.117, 0.875, 7.736], [9.899, 1.002, 13.106], [3.246, 7.139, 5.299], [9.157, 5.873, 8.364], [1.226, 7.224, 13.77], [4.011, 6.986, 23.435], [0.575, 8.569, 19.805], [0.514, 9.8, 23.39], [5.587, -0.244, 19.32], [9.229, 8.69, 17.794], [0.513, 3.181, 21.9], [4.014, 8.432, 21.913], [2.156, 0.198, 17.168], [5.765, 4.596, 21.418], [4.218, 7.351, 17.972], [7.529, 8.768, 19.812], [5.231, 0.903, 14.682], [4.012, 3.18, 21.902], [3.722, 5.644, 18.841], [0.252, 2.228, 15.637], [5.765, 9.846, 21.428], [0.512, 4.546, 23.375], [7.511, 9.8, 23.389], [7.515, 4.547, 23.375], [2.263, 4.594, 21.419], [7.482, 3.553, 19.646], [5.975, 8.841, 17.741], [2.251, 9.934, 19.035], [7.51, 1.742, 23.431], [7.514, 6.628, 16.284], [7.51, 6.987, 23.433], [0.687, 5.34, 18.47], [5.762, 5.842, 23.005], [7.566, 7.488, 18.183], [4.011, 1.74, 23.433], [0.513, 8.434, 21.915], [9.42, 4.406, 19.299], [0.294, 7.289, 18.257], [2.264, 2.066, 21.618], [9.263, 7.319, 21.623], [7.513, 8.433, 21.914], [9.262, 9.846, 21.433], [5.54, 4.617, 19.329], [5.762, 7.319, 21.622], [2.262, 9.847, 21.43], [9.262, 5.841, 23.005], [9.261, 0.599, 23.014], [2.262, 5.842, 23.005], [8.786, 0.799, 17.472], [6.056, 5.212, 15.816], [0.513, 1.742, 23.43], [9.044, -0.329, 19.333], [5.762, 0.595, 23.012], [4.085, 8.628, 19.646], [0.144, 0.586, 16.754], [4.574, 6.303, 16.233], [3.828, 0.604, 19.303], [2.268, 3.546, 16.914], [4.985, 3.425, 15.055], [4.229, 3.238, 19.804], [9.262, 2.067, 21.619], [4.017, 9.798, 23.387], [5.842, 0.923, 17.407], [4.014, 4.546, 23.375], [8.983, 6.357, 18.992], [0.218, 6.814, 16.306], [4.248, 8.964, 15.823], [5.887, 9.913, 15.956], [9.264, 4.594, 21.417], [5.761, 2.067, 21.619], [7.512, 3.181, 21.9], [2.263, 7.32, 21.623], [6.008, 6.512, 18.871], [7.417, 2.255, 17.842], [2.263, 0.597, 23.013], [7.371, 0.882, 19.507], [0.513, 6.986, 23.434], [-0.065, 9.569, 15.558], [10.05, 4.645, 14.228], [2.322, 3.94, 19.085], [10.541, 6.088, 12.517], [2.063, 8.603, 15.277], [6.151, 4.0, 17.46], [7.396, 2.343, 15.625], [0.403, 4.518, 16.313], [9.154, 2.708, 14.214], [0.221, 3.926, 10.98], [9.13, 7.865, 15.138], [1.142, 10.081, 11.882], [8.998, 7.812, 12.921], [3.081, 1.849, 15.722], [2.24, 8.096, 17.782], [9.087, 3.645, 17.467], [0.396, 0.422, 18.901], [7.782, 9.636, 12.551], [0.387, 3.189, 19.833], [7.466, 9.421, 14.811]]}, "notes_on_the_results": {"known_limit": "Where our DFT code holds a lanthanide's 4f shell in the core, it uses pslibrary's PAW files with an added f projector. That projector was set by agreement with VASP, so a repeat in VASP isn't wholly independent. "}, "run_times": ["melt and quench of 2 cells with the learned potential PET-MAD, 64 runs (164 atoms): 3,372 to 6,911 s each on 4 vCPUs (AMD EPYC).", "r²SCAN relaxation in our DFT code, 128 runs (164 atoms): 130 to 1,704 s each on 16 vCPUs (AMD EPYC, Intel Xeon).", "HSE06 single point in our DFT code, 4 runs (164 atoms): 450 to 790 s each on 16 vCPUs (AMD EPYC)."]}